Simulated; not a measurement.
{"formula": "Ca2Fe2Ni15", "space_group": "R-3m", "property": "magnetocrystalline anisotropy and orbital moments", "method": {"name": "r²SCAN with spin–orbit coupling, in the projected form, by second variation, summed by tetrahedra", "program": "dft", "known_error": "On 20 ferromagnetic metals in our tests, given their measured structures and orders, it had the measured easy direction for 16 and the anisotropy constant within a factor of two for 10, but another order can reverse its sign. r²SCAN has no unique form for spins that can tilt. On 60 random magnets with small cells, in the DFT code but with smearing, older PAW data and coarser k-meshes, the spin–orbit part in its multicollinear form, which we trust less, differed from the projected form's by a median of 21%, and had the other sign for 6. In the projected form, second variation came within 10% of self-consistent runs for 56 of the 58 of those that had both."}, "notes": ["The anisotropy field is 2K/M, the magnetic hardness is √(K/μ₀M²), and the bound on the energy product is for a coercivity as large as that field.", "The anisotropy is for 0 K, and includes the dipolar energy. We haven't tested the orbital moments against measurements.", "An element's sites are numbered as they come in the structure.", "The remaining notes are on the crystal's structure and ground state.", "r²SCAN puts the magnetic metals Cr, Fe and Co too low in energy beside many of their compounds, so one that has been made can seem unstable, most of all where that element is among its competing phases.", "r²SCAN can give a metal moments that are too large, or that the real one lacks, and can choose the wrong order."], "caution": "Some of these results are doubtful; see the notes after them.", "values": {"anisotropy_constant_MJ_per_m3": 0.19, "anisotropy_energy_meV_per_magnetic_atom": 0.016, "easy_axis": "c", "direction_is_clear_of_the_k_point_error": true, "anisotropy_field_T": 0.64, "magnetic_hardness_parameter": 0.66, "bound_on_the_energy_product_kJ_per_m3": 108, "spin_magnetisation_T": 0.74, "orbital_moments_μB": {"spins along c": {"Ca": -0.002, "Fe": 0.049, "Ni1": 0.044, "Ni2": 0.05, "Ni3": 0.045}, "spins along a": {"Ca": -0.001, "Fe": 0.057, "Ni1": 0.042, "Ni2": 0.05, "Ni3": 0.046}}}, "structure": {"cell": {"a": 8.271, "c": 12.027}, "sites": [["Ca", "6c", 0, 0, 0.3456], ["Fe", "6c", 0, 0, 0.0954], ["Ni", "9d", 0.5, 0, 0.5], ["Ni", "18f", 0.2932, 0, 0], ["Ni", "18h", 0.1638, 0.8362, 0.1775]], "relaxed_in": "r²SCAN", "starting_structure": "a calculated one from the Alexandria database"}, "ground_state": {"method": "r²SCAN", "program": "dft", "energy_above_hull_meV_per_atom": 38, "magnetic_order": "ferromagnetic"}, "notes_on_the_results": {"notes": ["Spin–orbit coupling is added to the collinear state by second variation. In r²SCAN the spin moments within atomic spheres are Ca −0.06, Fe 3.06, Ni1 0.68, Ni2 0.71, Ni3 0.67 μB. The magnetic atoms are taken to be those of Fe, Ni1, Ni2 and Ni3.", "The easy axis is c. Spins at right angles to it, along a, cost 0.0164 meV per magnetic atom more, so K = 0.188 MJ/m³, to within about 0.079 from the k-points and how they are summed.", "In meV per magnetic atom, the energy along a less that along c is made of +0.0276 from spin–orbit coupling in second variation with smearing, −0.0138 from removing the smearing and +0.0025 from the dipolar fields between the atoms (without a sample's shape). Half the change in each element's spin–orbit energy is Ca +0.0005, Fe −0.0231, Ni +0.0500. That splits what two elements cause together equally between them, and would add up to the first part if second order were exact.", "Orbital moments are means over a site's atoms, projected on orthogonalised (Löwdin) atomic orbitals, in second variation, and positive where parallel to the atom's spin.", "The elements' parts nearly cancel, so second variation may be far off a self-consistent result.", "The dipolar part is summed over the spin density of the run without spin–orbit coupling. It leaves out each atom's field on itself, taking an atom to be all the points that lie nearest to it. With touching spheres as the atoms, it would be +0.0026 meV per magnetic atom, in place of +0.0025.", "In its projected form, r²SCAN sees the spin density only along the direction that is being tested, so a tilt of the spins away from that direction has no exchange field.", "The finest k-mesh has 4,725 points. The directions' energies are summed on it by tetrahedra, which have no smearing but converge more slowly with the k-mesh. The density, the spin and orbital moments and the elements' shares have a Gaussian smearing of 0.1 eV. The PAW data and the cutoff, of 561 eV, are the defaults of the DFT code."]}, "run_times": {"this_property": ["r²SCAN single point (19 atoms, 175 k-points, spin-polarised): 29 s on 8 vCPUs (Intel Xeon).", "NumPy and SciPy, dipolar sum over the spin density: 8 s on 8 vCPUs (Intel Xeon).", "r²SCAN single point with force-theorem magnetic anisotropy, continued from the converged state, 2 runs (19 atoms, 175 k-points, spin-polarised): 7.8 min (1,400-point k-mesh for the non-self-consistent bands) and 14 min (4,725-point k-mesh for the non-self-consistent bands) on 8 vCPUs (Intel Xeon).", "Together these used 2.9 vCPU-hours."]}}